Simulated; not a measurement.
{"formula": "Ta2V4Au3C3", "space_group": "C2/c", "property": "electric field gradients and quadrupole couplings", "method": {"name": "r²SCAN", "program": "dft", "known_error": "These runs use's own PAW data, which differ from the ground state's."}, "notes": ["The gradients are for atoms at rest. Vzz is the tensor's principal value of largest size. A coupling is the size of eQVzz/h, for the isotope's tabulated quadrupole moment Q (Stone, IAEA, INDC(NDS)-0833, 2021). A site's number counts its element's sites in the structure's order.", "Spin–orbit coupling is left out, which can move the gradients at and beside Ta and Au. In our tests it moved some heavy elements' by next to nothing, and Bi's in Bi₂Se₃ by over half."], "structure": {"cell": {"a": 9.075, "b": 5.247, "c": 13.608, "beta": 102.83}, "sites": [["Ta", "8f", 0.0517, 0.0828, 0.9067], ["V", "8f", 0.109, 0.4159, 0.0775], ["V", "8f", 0.2246, 0.4169, 0.4224], ["Au", "4e", 0, 0.5462, 0.25], ["Au", "8f", 0.1856, 0.1029, 0.2502], ["C", "4c", 0.25, 0.25, 0], ["C", "8f", 0.0837, 0.251, 0.4999]], "relaxed_in": "r²SCAN", "starting_structure": "a calculated one from the Open Quantum Materials Database"}, "values": {"sites": {"Ta": {"Vzz_1e21_V_per_m2": 8.6, "asymmetry": 0.05, "isotope": "181Ta", "quadrupole_coupling_size_MHz": 660, "highest_NQR_line_MHz": 141}, "V1": {"Vzz_1e21_V_per_m2": 1.66, "asymmetry": 0.12, "isotope": "51V", "quadrupole_coupling_size_MHz": 2.09, "highest_NQR_line_MHz": 0.448}, "V2": {"Vzz_1e21_V_per_m2": 1.67, "asymmetry": 0.15, "isotope": "51V", "quadrupole_coupling_size_MHz": 2.1, "highest_NQR_line_MHz": 0.449}, "Au1": {"Vzz_1e21_V_per_m2": -26.3, "asymmetry": 0.27, "Vzz_axis": "at 36° to its shortest bond (to V)", "isotope": "197Au", "quadrupole_coupling_size_MHz": 348, "highest_NQR_line_MHz": 176}, "Au2": {"Vzz_1e21_V_per_m2": -26.2, "asymmetry": 0.27, "Vzz_axis": "at 36° to its shortest bond (to V)", "isotope": "197Au", "quadrupole_coupling_size_MHz": 346, "highest_NQR_line_MHz": 175}, "C1": {"Vzz_1e21_V_per_m2": 0.12, "asymmetry": 0.56}, "C2": {"Vzz_1e21_V_per_m2": -0.08, "asymmetry": 0.41}}}, "ground_state": {"method": "r²SCAN", "program": "dft", "energy_above_hull_meV_per_atom": 26, "magnetic_order": "none"}, "notes_on_the_results": {"notes": ["By Löwdin's projections in the DFT code, Au1's d orbitals hold 9.58 electrons, and dxy + dx²−y² − (dxz + dyz)/2 − dz² is +0.08, with z along the axis of Vzz; Au2's d orbitals hold 9.58 electrons, and dxy + dx²−y² − (dxz + dyz)/2 − dz² is +0.07, with z along the axis of Vzz. These counts move charge from anions to cations, so they compare only between sites with like neighbours, and to about 0.03 electron. A positive imbalance makes Vzz more positive, but uneven p orbitals, which aren't counted, often outweigh it.", "The gradient at Au1 and Au2 is less sure than the known error says. Those of linear gold(I) were 11 to 38% too small, and those of square-planar gold(III) up to 1.9 mm/s off, most of all where the measured one is near zero.", "At Ta, V1, V2, C1 and C2, a coarser mesh of k-points may change the gradient by up to a quarter, or by 0.04 × 10²¹ V/m² where it is small."]}, "run_times": {"this_property": ["r²SCAN single point with electric field gradients (24 atoms, 576 k-points): 2.4 min on 16 vCPUs (Intel Xeon).", "r²SCAN single point with electric field gradients on a coarser k-mesh as a check (24 atoms, 300 k-points): 4.9 min on 4 vCPUs (Intel Xeon).", "r²SCAN single point (24 atoms, 300 k-points): 47 s on 16 vCPUs (AMD EPYC).", "Together these used 70 vCPU-minutes."]}}